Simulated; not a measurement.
{"formula": "PdAu3Ga2", "space_group": "C2/m", "property": "electric field gradients and quadrupole couplings", "method": {"name": "r²SCAN", "program": "our DFT code", "known_error": "These runs use's own PAW data, which differ from the ground state's."}, "notes": ["The gradients are for atoms at rest. Vzz is the tensor's principal value of largest size. A coupling is the size of eQVzz/h, for the isotope's tabulated quadrupole moment Q (Stone, IAEA, INDC(NDS)-0833, 2021). A site's number counts its element's sites in the structure's order.", "Spin–orbit coupling is left out, which can move the gradients at and beside Au. In our tests it moved some heavy elements' by next to nothing, and Bi's in Bi₂Se₃ by over half."], "caution": "Some of these results are doubtful; see the notes after them.", "structure": {"cell": {"a": 13.307, "b": 3.758, "c": 9.36, "beta": 121.23}, "sites": [["Pd", "4i", 0.1316, 0, 0.067], ["Au", "4i", 0.0253, 0, 0.3421], ["Au", "4i", 0.2934, 0, 0.6351], ["Au", "4i", 0.3728, 0, 0.3787], ["Ga", "4i", 0.2131, 0, 0.8643], ["Ga", "4i", 0.4906, 0, 0.1319]], "relaxed_in": "r²SCAN", "starting_structure": "a calculated one from the Alexandria database"}, "values": {"sites": {"Pd": {"Vzz_1e21_V_per_m2": 3.07, "asymmetry": 0.97, "isotope": "105Pd", "quadrupole_coupling_size_MHz": 48.9, "highest_NQR_line_MHz": 13.0}, "Au1": {"Vzz_1e21_V_per_m2": -4.08, "asymmetry": 0.97, "Vzz_axis": "at 87° to its shortest bond (to Ga)", "isotope": "197Au", "quadrupole_coupling_size_MHz": 54.0, "highest_NQR_line_MHz": 30.9}, "Au2": {"Vzz_1e21_V_per_m2": 2.59, "asymmetry": 0.59, "Vzz_axis": "at 55° to its shortest bond (to Ga)", "isotope": "197Au", "quadrupole_coupling_size_MHz": 34.3, "highest_NQR_line_MHz": 18.1}, "Au3": {"Vzz_1e21_V_per_m2": -7.66, "asymmetry": 0.08, "Vzz_axis": "at 72° to its shortest bond (to Ga)", "isotope": "197Au", "quadrupole_coupling_size_MHz": 101, "highest_NQR_line_MHz": 50.7}, "Ga1": {"Vzz_1e21_V_per_m2": -2.16, "asymmetry": 0.14, "isotope": "69Ga", "quadrupole_coupling_size_MHz": 8.91, "highest_NQR_line_MHz": 4.47}, "Ga2": {"Vzz_1e21_V_per_m2": 7.18, "asymmetry": 0.22, "isotope": "69Ga", "quadrupole_coupling_size_MHz": 29.7, "highest_NQR_line_MHz": 15.0}}}, "ground_state": {"method": "r²SCAN", "program": "our DFT code", "energy_above_hull_meV_per_atom": 72, "magnetic_order": "none"}, "notes_on_the_results": {"notes": ["At Au1, a coarser mesh of k-points changes the gradient by 7%.", "At Au2, a coarser mesh of k-points changes the gradient by 15%.", "By Löwdin's projections in our DFT code, Au1's d orbitals hold 9.67 electrons, and dxy + dx²−y² − (dxz + dyz)/2 − dz² is −0.03, with z along the axis of Vzz; Au2's d orbitals hold 9.72 electrons, and dxy + dx²−y² − (dxz + dyz)/2 − dz² is +0.01, with z along the axis of Vzz; Au3's d orbitals hold 9.71 electrons, and dxy + dx²−y² − (dxz + dyz)/2 − dz² is −0.03, with z along the axis of Vzz. These counts move charge from anions to cations, so they compare only between sites with like neighbours, and to about 0.03 electron. A positive imbalance makes Vzz more positive, but uneven p orbitals, which aren't counted, often outweigh it.", "The gradient at Pd is what is left of large parts that cancel. In our repeats of gradients over 0.3 × 10²¹ V/m² that passed our other checks, our DFT code's and VASP's sizes differed by over a quarter at 3 of 36 sites of Pd.", "The gradient at Au1, Au2 and Au3 is less sure than the known error says. Those of linear gold(I) were 11 to 38% too small, and those of square-planar gold(III) up to 1.9 mm/s off, most of all where the measured one is near zero.", "At Pd, Ga1 and Ga2, a coarser mesh of k-points may change the gradient by up to a quarter, or by 0.04 × 10²¹ V/m² where it is small.", "Where the asymmetry is near 1, Vzz's sign and axis say little."]}, "run_times": {"this_property": ["Our DFT code, r²SCAN single point with electric field gradients (12 atoms, 960 k-points): 24 s on 16 vCPUs (Intel Xeon).", "Our DFT code, r²SCAN single point with electric field gradients on a coarser k-mesh as a check (12 atoms, 432 k-points): 1.9 min on 4 vCPUs (Intel Xeon).", "Our DFT code, r²SCAN single point (12 atoms, 432 k-points): 20 s on 16 vCPUs (AMD EPYC).", "Together these used 19 vCPU-minutes."]}}